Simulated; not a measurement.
{"defect": "a vacancy of O", "passivant": "2 F", "place": "0.7 Å into the monoclinic HfO₂ from interface 1, monoclinic HfO₂(001) under amorphous SiO₂", "stack": "monoclinic HfO₂(001) on amorphous SiO₂", "series": ["the passivants of one O vacancy (at O191, a vacancy of O) in a stack of monoclinic HfO₂(001) on amorphous SiO₂, by the passivant", "2 F at the O vacancy of monoclinic HfO₂ in a stack of monoclinic HfO₂(001) on amorphous SiO₂, by its depth at interface 1, monoclinic HfO₂(001) under amorphous SiO₂"], "model": "The clean cell has 267 atoms and is 11.5 × 11.6 Å in the plane. It repeats 13 Å of monoclinic HfO₂ and 14 Å of amorphous SiO₂, with no vacuum. The periodic stack has 13 Å of monoclinic HfO₂(001), at its own lattice, and 14 Å of amorphous SiO₂, with two abrupt interfaces and no hydrogen. The glass was melted and quenched between the crystal's faces, with springs to keep the crystal whole, on the learned potential NEP89, and then annealed on the learned potential PET-MAD, while a restraint kept the layers from polarising along the normal. This one was chosen from 8 that r²SCAN relaxed, by their energies, gaps, built-in fields and odd coordinations. r²SCAN aged it by keeping whichever of 377 local disturbances lowered it, and relaxed its atoms and its period. It is one model of many possible local structures.", "method": "Plane-wave PAW DFT in our DFT code, with waves that fade out about a cutoff of 510 eV and end at 561, the one k-point (¼, ¼, ¼) and 0.01 eV of Gaussian smearing. The meta-GGA r²SCAN and the screened hybrid HSE06 each relaxed all the atoms, at a fixed lattice. The learned potential PET-MAD, which knows no charge, relaxed 34 starts of the bare defect and 54 with the passivant, and proposed their forms. Rough neutral single points, and then the relaxed states' orbitals, suggested which charges could be stable with the Fermi level between about -0.5 and 6.9 eV on HSE06's scale below. No charge past ±4 was tried, nor past ±2 in a cell that differs from the clean one only by an O atom or an added H. r²SCAN relaxed the likeliest forms, and any that were built by rule, with the charge +2, +1 or 0 when bare and +4, +3, +2, +1 or 0 with the passivant. In each charge that the bare defect or the passivated one held, it also relaxed any new form among the lowest two that another learned potential found from those forms and 32 or more distortions. For the bare and the passivated defect that search had two rounds, whose starts and forms are counted together, repeats included. The second had more and other distortions, and handed up to twice as many forms to r²SCAN. HSE06 relaxed the lowest of them, and further starts. Each charge's lowest state was then solved again with a free spin and a search for lower electronic states. A charge counts only if it stays at the defect, and its periodic images are removed by this study's own solution of Komsa and Pasquarello's model for layered dielectrics. The single points are only of the charges that HSE06 holds. So small a cell can't show a shallow level. A layer's band edges are calculated apart, in the same functional on a k-mesh, and lined up by the potential at its inner atoms. They are the bulk material's, and lack a thin layer's confinement, though a monolayer's are those of the lone sheet. A crystal's have r²SCAN's shift from spin–orbit coupling, which nothing else has, and a glass's lie in the tails of its bands. No energy has vibrations or temperature.", "known_errors": "Against 10 measured activation energies of H₂'s reaction with dangling bonds and of the H's loss, with zero-point terms, HSE06 was 0.35 eV off on average (16% of their size). That missed our marks, but beat predicting no change between like cases. The others' mean misses were: HISS 0.36 eV (17%), r²SCAN 0.39 eV (18%). At the Si and Ge of a channel, its barriers counted from H₂ in the gas were on average 0.33 eV too low (21%), and its energies to free an H atom 0.48 eV too high (18%). Some of the measured barriers count from H₂ dissolved in the oxide, which could move that first error by 0.1 eV (6%) either way. Those are all in Si, SiGe, SiC or SiO₂, and no other material's, passivant's or step's energy was checked. r²SCAN's anharmonic X–H stretches were on average 2.6% from 12 measured ones, some of them on free surfaces. That failed our check, as it did no better between like cases than predicting no change. Against 10 measured levels of dangling bonds at Si and SiC under SiO₂, HSE06 was 0.58 eV off on average (28% of the gap). That failed our check, as it did no better between like cases than predicting no change. On Si its +1/0 levels were on average 0.31 eV too low (28%), and its 0/−1 levels 0.13 eV too high (12%). On SiC those of a C adatom over a second-layer C, which may not be the measured centre, were 2.01 eV too high (62%). Against 46 measured levels of main-group defects in bulk crystals, placed in the middle of such stacks' channels, HSE06 gave a value for 43, and was 0.13 eV off on average (7% of the gap). That missed our marks, but beat predicting no change between like cases. Against 24 measured levels of transition metals placed likewise, HSE06 was 0.18 eV off on average (13% of the gap). That passed our check. Against 9 measured levels in insulators, which are less surely assigned, HSE06 gave a value for 7, and was 0.54 eV off on average (8% of the insulator's calculated gap), mostly too low. That missed our marks, but beat predicting no change between like cases. Against 36 measured valence offsets at insulators, HSE06 was 0.73 eV off on average (36% of their size), mostly too low. That missed our marks, but beat predicting no change between like cases. HSE06's isotropic hyperfine couplings were a median of 22% from 9 measured ones. That missed our marks, but beat predicting no change between like cases. This stack's HSE06 barrier for holes from monoclinic HfO₂ into amorphous SiO₂, as a mean over its interfaces, is 0.44 eV (43%) under the median of 2 laboratories' measurements. A 4×4 k-mesh moved r²SCAN's formation energies of seven defects by up to 0.03 eV (about 1%) in a stack on Si that is 12 Å wide, and a Si vacancy's by 0.18 eV (about 5%) in one of 11 Å. The search for forms had one round unless the method says two, and it can miss a lower one, above all in a glass. After one round, a harder search put some charge over 0.1 eV lower in r²SCAN in 18 of 70 random defects, by 0.55 eV on average (19% of those formation energies) and up to 1.3. After two, a third round did so in 8 of 50 others, by 0.47 eV on average (23% of those formation energies) and up to 1.0. A state with fewer than two unpaired electrons had our DFT code's light search for lower electronic states, and its standard one lowered none of 180 such states. In 139 defects, VASP's r²SCAN levels on the same structures differed by 0.02 eV on average (0.8% of the first layer's HSE06 gap). In 73 cases drawn at random, a wider search from another seed found a passivated form over 0.1 eV lower in r²SCAN for 21, by up to 3.44 eV (74% of its binding energy). In 69 cases, VASP's r²SCAN binding energy on the same structures differed by 0.03 eV on average (0.5%).", "notes": ["No binding energy is given at the valence edge in HSE06, HISS and r²SCAN. There the passivated cell alone has put two holes into a further bond between the stack's own O atoms, as the oxides of Hf and In can by themselves, so that gain would pass for the passivant's doing. The two cells' effects on the gap may differ for the same reason.", "The lone interstitial: In HSE06's charge −1 it brings the new bonds Hf23–F268, Hf33–F268 and Hf36–F268. Charge +2 and +1 is lower in part of the gap, with holes in a new bond between two of the stack's anions beside the F.", "With the passivant: In HSE06 these atoms have left their sites in the clean stack, by up to 2.2 Å: in charge +2, O241. The energies and levels of such a charge include that rearrangement.", "With the passivant: In HSE06's charge +2 the stack's own anions have bonded to each other (O122–O241), which takes two holes. A level that makes such a bond may be the stack's own, and the search reaches it beside only some defects."], "conventions": "Edges, levels and orbitals count from each functional's own valence edge of monoclinic HfO₂, where that layer comes nearest to the bare defect, though a lone interstitial inside that layer counts from the edge at its own place. A built-in field makes that edge vary with depth, which moves any energy that changes the charge. A binding energy is what it takes to remove the passivant, and a reaction energy is negative where passivation gives energy off. An energy at an edge or at mid-gap has the Fermi level there in monoclinic HfO₂, and each defect in its lowest held charge. Atoms keep their numbers in the clean stack, added ones follow those, and z runs across the layers. Each near atom is at its periodic image nearest the defect, so a bond may cross the cell's edge. An IAO charge is an atom's charge in our DFT code's intrinsic atomic orbitals.", "band_edges_eV": {"HSE06": {"monoclinic HfO₂": {"valence": 0.0, "conduction": 5.68}, "amorphous SiO₂": {"valence": -0.54, "conduction": 6.93}}, "HISS": {"monoclinic HfO₂": {"valence": 0.0, "conduction": 6.51}, "amorphous SiO₂": {"valence": -0.62, "conduction": 7.92}}, "TASK": {"monoclinic HfO₂": {"valence": 0.0, "conduction": 5.51}, "amorphous SiO₂": {"valence": -0.47, "conduction": 8.02}}, "r²SCAN": {"monoclinic HfO₂": {"valence": 0.0, "conduction": 4.58}, "amorphous SiO₂": {"valence": -0.45, "conduction": 5.91}}, "G₀W₀ from HSE06, in the bulk crystal, on HSE06's scale, with no like correction to the defect's levels": {"known_error": "G₀W₀'s edges aren't shown to be better than the hybrids'. It has no vertex terms or vibrations, its gap of Si is 1.41 eV, or 26% over the 1.12 measured at room temperature, and a start from r²SCAN made seven crystals' gaps 6 to 15% narrower.", "monoclinic HfO₂": {"valence": -0.84, "conduction": 5.76}}}, "binding_energy_eV": {"against 2 free F atoms": {"with both in charge +2": {"HSE06": 6.01, "HISS": 6.16, "r²SCAN": 6.54}, "with both in charge +1": {"HSE06": 8.66, "HISS": 8.99, "r²SCAN": 9.31}, "with both in charge 0": {"HSE06": 12.0, "HISS": 12.34, "r²SCAN": 12.59}, "at mid-gap": {"HSE06": 9.25, "HISS": 9.24, "r²SCAN": 10.24}, "at the conduction edge": {"HSE06": 12.0, "HISS": 12.34, "r²SCAN": 12.59}}, "against 2 separate atoms of interstitial F, as found at one place 3.4 Å into the monoclinic HfO₂": {"at mid-gap, with that as the fluoride ion": {"HSE06": 4.89, "r²SCAN": 4.66}, "at the conduction edge, with that as the fluoride ion": {"HSE06": 1.95, "r²SCAN": 2.42}}}, "reaction_energy_at_mid-gap_eV": {"exchanging atoms with F₂ molecules": {"HSE06": -7.7, "HISS": -7.94, "r²SCAN": -8.53}, "from 2 HF, giving off H₂": {"HSE06": -1.89, "HISS": -1.86, "r²SCAN": -2.9}}, "effect on the gap of monoclinic HfO₂": {"bare, it has a deep level in the gap; with the passivant, it has a deep level in the gap": ["HSE06", "HISS", "TASK", "r²SCAN"]}, "lowest_held_charges_as_the_Fermi_level_rises_through_that_gap": {"bare": {"HSE06": ["+2", "+1", "0"], "HISS": ["+2", "+1", "0"], "TASK": ["+2", "+1", "0"], "r²SCAN": ["+2", "+1", "0"]}, "passivated": {"HSE06": ["+2", "0"], "HISS": ["+2", "+1", "0"], "TASK": ["+2", "0"], "r²SCAN": ["+2", "+1", "0"]}}, "charge_transition_levels_eV": {"bare": {"+2/+1": {"HSE06": 3.91, "HISS": 4.47, "TASK": 3.54, "r²SCAN": 3.13}, "+1/0": {"HSE06": 4.51, "HISS": 5.15, "TASK": 4.19, "r²SCAN": 3.8}}, "passivated": {"+2/+1, which are never the lowest together in HSE06": {"HSE06": 1.26, "HISS": 1.64, "TASK": 0.58, "r²SCAN": 0.36}, "+2/0": {"HSE06": 1.22, "HISS": 1.72, "TASK": 0.4, "r²SCAN": 0.44}, "+1/0, which are never the lowest together in HSE06": {"HSE06": 1.18, "HISS": 1.8, "TASK": 0.23, "r²SCAN": 0.52}}}, "agreement_of_the_functionals": {"spread_of_the_binding_energy_at_mid-gap": "1.00 eV, or 11% of HSE06's binding energy", "all_give_the_reaction_with_the_elements_one_sign": true}, "bare_at_mid-gap_in_HSE06": [{"charge": "+2", "net_spin_moment_mu_B": 0, "atoms": [{"atom": "Hf44", "bonds_angstrom": {"O121": 2.043, "O104": 2.046, "O97": 2.054, "O118": 2.08, "O135": 2.115, "O149": 2.172}, "iao_charge": 1.58, "iao_charge_in_the_clean_stack": 1.54}, {"atom": "Hf49", "bonds_angstrom": {"O124": 1.923, "O141": 2.015, "O114": 2.037, "O108": 2.096, "O244": 2.182}, "iao_charge": 1.6, "iao_charge_in_the_clean_stack": 1.58}], "distances_across_the_defect_angstrom": {"Hf44–Hf49": 4.09}, "largest_move_of_a_host_atom_angstrom": {"within 5 Å": 0.47, "beyond": 0.18}, "localised_orbitals": [{"eV": 4.91, "spin": "both", "filling": 0.0, "share_on_the_near_atoms": 0.74, "largest_shares": {"Hf49": 0.26, "Hf44": 0.17, "O244": 0.06, "O149": 0.05}}], "included_correction_for_periodic_images_eV": 0.22}], "passivated_in_HSE06": [{"charge": "+2", "net_spin_moment_mu_B": 0, "atoms": [{"atom": "F268", "bonds_angstrom": {"Hf49": 2.044, "Hf44": 2.062}, "bond_angles_degrees": [143.8], "iao_charge": -0.45}, {"atom": "F269", "bonds_angstrom": {"Hf42": 2.112, "Hf47": 2.162}, "bond_angles_degrees": [142.8], "iao_charge": -0.49}, {"atom": "Hf44", "bonds_angstrom": {"F268": 2.062, "O121": 2.065, "O118": 2.084, "O97": 2.09, "O135": 2.119, "O104": 2.149, "O149": 2.28}, "iao_charge": 1.61, "iao_charge_in_the_clean_stack": 1.54}, {"atom": "Hf49", "bonds_angstrom": {"O124": 1.956, "O141": 2.029, "O114": 2.03, "F268": 2.044, "O108": 2.185, "O244": 2.304}, "iao_charge": 1.64, "iao_charge_in_the_clean_stack": 1.58}, {"atom": "Hf47", "bonds_angstrom": {"O245": 1.982, "O129": 2.093, "F269": 2.162, "O117": 2.174, "O265": 2.185, "O138": 2.235, "O105": 2.488}, "iao_charge": 1.71, "iao_charge_in_the_clean_stack": 1.64}, {"atom": "O241", "bonds_angstrom": {"O122": 1.474, "Hf42": 2.109, "Hf46": 2.148}, "bond_angles_degrees": [70.3, 71.1, 138.5], "iao_charge": -0.39, "iao_charge_in_the_clean_stack": -0.69}], "distances_across_the_defect_angstrom": {"Hf44–Hf49": 3.9}, "new_bonds_angstrom": {"Hf42–F269": 2.11, "Hf44–F268": 2.06, "Hf46–O241": 2.15, "Hf47–F269": 2.16, "Hf49–F268": 2.04, "O122–O241": 1.47}, "broken_bonds_angstrom": {"Hf47–O241": 3.57}, "largest_move_of_a_host_atom_angstrom": {"within 5 Å": 2.22, "beyond": 0.13}, "included_correction_for_periodic_images_eV": 0.21}, {"charge": "+1", "net_spin_moment_mu_B": 1, "atoms": [{"atom": "F268", "bonds_angstrom": {"Hf44": 2.046, "Hf49": 2.063}, "bond_angles_degrees": [146.7], "iao_charge": -0.45}, {"atom": "F269", "bonds_angstrom": {"Hf42": 2.142, "Hf49": 2.145}, "bond_angles_degrees": [98.3], "iao_charge": -0.5}, {"atom": "Hf44", "bonds_angstrom": {"F268": 2.046, "O121": 2.061, "O118": 2.088, "O97": 2.093, "O135": 2.117, "O104": 2.178, "O149": 2.312}, "iao_charge": 1.63, "iao_charge_in_the_clean_stack": 1.54}, {"atom": "Hf49", "bonds_angstrom": {"O124": 2.035, "O114": 2.045, "F268": 2.063, "O141": 2.073, "F269": 2.145, "O108": 2.212, "O244": 2.268}, "iao_charge": 1.66, "iao_charge_in_the_clean_stack": 1.58}, {"atom": "O241", "bonds_angstrom": {"Hf42": 2.118, "Hf47": 2.154}, "bond_angles_degrees": [130.4], "iao_charge": -0.41, "iao_charge_in_the_clean_stack": -0.69}], "distances_across_the_defect_angstrom": {"Hf44–Hf49": 3.94}, "new_bonds_angstrom": {"Hf42–F269": 2.14, "Hf44–F268": 2.05, "Hf49–F268": 2.06, "Hf49–F269": 2.15, "O133–Si171": 2.06}, "largest_move_of_a_host_atom_angstrom": {"within 5 Å": 0.86, "beyond": 0.1}, "hirshfeld_spins": {"O241": 0.83}, "hyperfine_couplings_MHz": [{"atom": "O241", "isotope": "O-17", "isotropic": -48.5, "principal_values": [-316.3, 85.3, 85.5]}, {"atom": "F269", "isotope": "F-19", "isotropic": 80.6, "principal_values": [34.0, 36.0, 171.6]}, {"atom": "O122", "isotope": "O-17", "isotropic": -12.6, "principal_values": [-33.1, -2.4, -2.3]}, {"atom": "Hf42", "isotope": "Hf-177", "isotropic": -22.4, "principal_values": [-23.4, -22.2, -21.7]}], "localised_orbitals": [{"eV": 2.73, "spin": "down", "filling": 0.0, "share_on_the_near_atoms": 0.83, "largest_shares": {"O241": 0.74}}], "included_correction_for_periodic_images_eV": 0.07}, {"charge": "0", "net_spin_moment_mu_B": 0, "atoms": [{"atom": "F268", "bonds_angstrom": {"Hf49": 2.045, "Hf44": 2.054}, "bond_angles_degrees": [140.4], "iao_charge": -0.45}, {"atom": "F269", "bonds_angstrom": {"Hf43": 2.137, "Hf47": 2.171}, "bond_angles_degrees": [109.5], "iao_charge": -0.5}, {"atom": "Hf44", "bonds_angstrom": {"F268": 2.054, "O118": 2.06, "O121": 2.067, "O97": 2.102, "O135": 2.124, "O104": 2.15, "O149": 2.325}, "iao_charge": 1.62, "iao_charge_in_the_clean_stack": 1.54}, {"atom": "Hf49", "bonds_angstrom": {"O124": 1.966, "O141": 1.995, "F268": 2.045, "O114": 2.045, "O108": 2.186, "O244": 2.276}, "iao_charge": 1.62, "iao_charge_in_the_clean_stack": 1.58}, {"atom": "Hf47", "bonds_angstrom": {"O241": 1.936, "O245": 1.95, "O129": 2.118, "F269": 2.171, "O265": 2.306, "O138": 2.351}, "iao_charge": 1.7, "iao_charge_in_the_clean_stack": 1.64}, {"atom": "O105", "bonds_angstrom": {"Hf41": 2.058, "Hf37": 2.105, "Hf31": 2.126}, "bond_angles_degrees": [107.0, 108.5, 140.1], "iao_charge": -0.77, "iao_charge_in_the_clean_stack": -0.79}, {"atom": "O117", "bonds_angstrom": {"Hf45": 2.087, "Hf31": 2.141, "Hf36": 2.193}, "bond_angles_degrees": [102.4, 107.0, 110.4], "iao_charge": -0.81, "iao_charge_in_the_clean_stack": -0.84}], "distances_across_the_defect_angstrom": {"Hf44–Hf49": 3.86}, "new_bonds_angstrom": {"Hf43–F269": 2.14, "Hf44–F268": 2.05, "Hf47–F269": 2.17, "Hf49–F268": 2.04}, "broken_bonds_angstrom": {"Hf47–O105": 3.18, "Hf47–O117": 3.04}, "largest_move_of_a_host_atom_angstrom": {"within 5 Å": 0.58, "beyond": 0.36}, "included_correction_for_periodic_images_eV": 0.0, "near_atoms_angstrom": {"Hf49": [-0.18, -0.18, -0.87], "O244": [1.35, 1.0, 0.33], "O141": [-0.13, -1.79, 0.31], "F268": [-1.01, 1.62, -0.38], "O114": [1.1, 0.69, -2.21], "O124": [-1.95, -0.66, -1.58], "O242": [-0.14, 1.57, 2.32], "Si189": [1.13, 2.09, 1.51], "O146": [-2.43, 0.3, 1.54], "O108": [0.39, -1.76, -2.27], "O241": [3.46, -0.79, -0.25], "O248": [0.85, 3.64, 0.88], "Hf43": [0.79, -3.64, -0.99], "F269": [2.0, -3.23, 0.72], "O97": [-1.22, 2.23, -2.98], "Hf44": [-1.65, 3.36, -1.26], "O121": [0.37, 3.61, -1.63], "O149": [-3.15, 2.65, 0.37], "O133": [-0.82, -4.15, 0.61], "Hf45": [-4.03, -1.31, -1.01], "O129": [2.77, -3.42, -1.47], "Hf47": [3.98, -2.62, 0.07], "O118": [-3.46, 3.04, -2.19], "O135": [-1.4, 4.93, 0.14], "O245": [4.18, -2.59, 2.01], "O138": [-5.17, -2.44, 0.43], "O253": [0.95, -5.69, -0.23], "O104": [-1.89, 5.17, -2.39], "Hf37": [3.08, -4.32, -3.33], "Hf36": [5.35, 0.25, -3.37], "O117": [-5.74, -1.56, -2.18], "O265": [5.18, -4.56, 0.4], "O105": [4.99, -4.27, -2.46], "Hf31": [-5.27, -3.01, -3.68], "Hf41": [5.29, 5.69, -1.18]}}], "higher_forms_with_the_passivant": {"charge +2": {"HSE06": [{"eV_higher": 0.16, "net_spin_moment_mu_B": 0, "new_bonds_angstrom": {"Hf42–F269": 2.1, "Hf44–F268": 2.04, "Hf49–F268": 2.06, "Hf49–F269": 2.22, "O122–O241": 1.45, "O133–Si171": 1.96}}], "r²SCAN": [{"eV_higher": 0.17, "net_spin_moment_mu_B": 0, "new_bonds_angstrom": {"Hf42–F269": 2.1, "Hf44–F268": 2.05, "Hf49–F268": 2.07, "Hf49–F269": 2.23, "O122–O241": 1.49, "O133–Si171": 1.98}}, {"eV_higher": 0.56, "net_spin_moment_mu_B": 0, "new_bonds_angstrom": {"Hf35–F268": 2.55, "Hf44–F268": 2.2, "Hf44–F269": 2.13, "Hf49–F268": 2.11, "Hf49–F269": 2.08, "O124–O255": 1.47}, "broken_bonds_angstrom": {"Hf50–O255": 2.98}}]}, "charge +1": {"r²SCAN": [{"eV_higher": 0.83, "net_spin_moment_mu_B": 1, "new_bonds_angstrom": {"Hf35–F268": 2.48, "Hf44–F268": 2.15, "Hf44–F269": 2.15, "Hf49–F268": 2.14, "Hf49–F269": 2.09}}]}, "charge 0": {"HSE06": [{"eV_higher": 0.13, "net_spin_moment_mu_B": 0, "new_bonds_angstrom": {"Hf42–F269": 2.16, "Hf44–F268": 2.05, "Hf49–F268": 2.06, "Hf49–F269": 2.09, "O133–Si171": 2.07}}], "r²SCAN": [{"eV_higher": 0.08, "net_spin_moment_mu_B": 0, "new_bonds_angstrom": {"Hf42–F269": 2.16, "Hf44–F268": 2.05, "Hf49–F268": 2.06, "Hf49–F269": 2.11}}, {"eV_higher": 0.14, "net_spin_moment_mu_B": 0, "new_bonds_angstrom": {"Hf43–F269": 2.07, "Hf44–F268": 2.05, "Hf49–F268": 2.09, "Hf49–F269": 2.21}, "broken_bonds_angstrom": {"Hf43–O141": 3.47}}, {"eV_higher": 0.58, "net_spin_moment_mu_B": 0, "new_bonds_angstrom": {"Hf44–F269": 2.02, "Hf49–F268": 1.95, "Hf49–F269": 2.07, "O133–Si171": 1.83}, "broken_bonds_angstrom": {"Hf43–O133": 2.85}}, {"eV_higher": 0.88, "net_spin_moment_mu_B": 0, "new_bonds_angstrom": {"Hf35–F269": 2.37, "Hf44–F268": 2.15, "Hf44–F269": 2.11, "Hf49–F268": 2.13, "Hf49–F269": 2.21}}]}}, "charges_tried_and_not_held_with_the_passivant": {"r²SCAN": {"+4": "a hole lay in the stack's own filled states, wholly or in part", "+3": "a hole lay in the stack's own filled states, wholly or in part"}}, "run_times": ["r²SCAN relaxation in our DFT code, 61 runs (266 to 268 atoms): 122 to 2,653 s each on 16 vCPUs (AMD EPYC, AMD EPYC 9755, AMD EPYC 9R45, Intel Xeon, Intel Xeon 6975P-C).", "search of the defect's forms with the learned potential PET-MAD, 6 runs (266 to 268 atoms): 150 to 326 s each on 16 vCPUs (AMD EPYC, Intel Xeon).", "r²SCAN single point with a search for lower states in our DFT code, 12 runs (266 to 268 atoms): 174 to 717 s each on 32 vCPUs (AMD EPYC, AMD EPYC 9755, Intel Xeon).", "r²SCAN rough single points on the proposed forms in our DFT code, 12 runs (266 to 268 atoms): 48 to 380 s each on 16 vCPUs (AMD EPYC, AMD EPYC 9755, AMD EPYC 9R45, Intel Xeon, Intel Xeon 6975P-C).", "relaxations with a learned potential, and not DFT, 20 runs (266 to 268 atoms): 5 to 20 s each on one shared H100.", "HSE06 relaxation in our DFT code, 14 runs (266 to 268 atoms): 339 to 1,674 s each on 32 vCPUs (AMD EPYC, AMD EPYC 9755, Intel Xeon).", "HSE06 single point with a search for lower states in our DFT code, 3 runs (266 to 267 atoms): 61 to 67 s each on one H200.", "HSE06 single point with a search for lower states in our DFT code, 7 runs (266 to 268 atoms): 61 to 71 s each on one H100.", "HISS single point with a search for lower states in our DFT code, 3 runs (266 to 267 atoms): 87 to 106 s each on one H200.", "HISS single point with a search for lower states in our DFT code (266 atoms): 79 s on one H100.", "TASK single point with a search for lower states in our DFT code, 6 runs (266 to 268 atoms): 181 to 414 s each on 32 vCPUs (AMD EPYC, Intel Xeon).", "TASK single point with a search for lower states in our DFT code (267 atoms): 20 s on one H200.", "HSE06 relaxation in our DFT code, 2 runs (268 atoms): 24 to 64 s each on one H100.", "HSE06 single point with a search for lower states in our DFT code (268 atoms): 2,342 s on 32 vCPUs (Intel Xeon).", "HISS single point with a search for lower states in our DFT code, 3 runs (268 atoms): 1,973 to 2,814 s each on 32 vCPUs (Intel Xeon).", "r²SCAN relaxation in our DFT code (267 atoms): 19 s on one H100."]}